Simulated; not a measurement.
{"formula": "Hf2ZrN2", "space_group": "R-3m", "property": "Raman spectrum", "method": {"name": "harmonic modes at Γ, from force constants by perturbation theory in r²SCAN", "program": "The DFT code, with our own scripts for the modes and their symmetries", "known_error": "In our tests on 8 metals, half of 23 measured Raman lines were met within 2.1%, but three were 13 to 15% off."}, "notes": ["Only a few kinds of bond are examined in naming a mode's motion, so it may also stretch others.", "The lines' areas aren't calculated.", "The k-points can move a metal's low modes far: in our tests a denser mesh raised one by half in one metal, and made a large imaginary one real in another.", "The values leave out spin–orbit coupling."], "caution": "Some of these results are doubtful; see the notes after them.", "structure": {"cell": {"a": 3.23, "c": 23.367}, "sites": [["Hf", "6c", 0, 0, 0.221], ["Zr", "3a", 0, 0, 0], ["N", "6c", 0, 0, 0.3903]], "relaxed_in": "r²SCAN", "starting_structure": "a calculated one, made by putting other elements into a structure from the Materials Project or the Crystallography Open Database and relaxing it with the learned potential PET-OMat"}, "values": {"lines_allowed_by_symmetry": 4, "strongest_line_cm-1": null, "strongest_line_percent_of_area": null, "strongest_line_efficiency_1e-9_per_cm_per_sr": null, "total_efficiency_1e-9_per_cm_per_sr": null, "lines": [{"frequency_cm-1": 93, "symmetry": "Eg", "kinetic_energy_and_motion": "Hf 99%"}, {"frequency_cm-1": 158, "symmetry": "A1g", "kinetic_energy_and_motion": "Hf 100%"}, {"frequency_cm-1": 460, "symmetry": "A1g", "kinetic_energy_and_motion": "N 100%; stretches Hf–N and Zr–N"}, {"frequency_cm-1": 484, "symmetry": "Eg", "kinetic_energy_and_motion": "N 99%; stretches Hf–N and Zr–N"}], "optical_modes_by_where_symmetry_allows_them": {"Raman": "2A1g + 2Eg", "infrared": "2A2u + 2Eu"}}, "ground_state": {"method": "r²SCAN", "program": "dft", "energy_above_hull_meV_per_atom": 0, "magnetic_order": "none"}, "notes_on_the_results": {"notes": ["In r²SCAN the crystal has no gap, so any laser would be in resonance.", "A separate calculation of its harmonic spectrum, by frozen waves, found no imaginary mode at its own wavevectors."]}, "run_times": {"this_property": ["r²SCAN DFPT Γ-point phonons with their ground state (5 atoms, 1,350 k-points): 15 min on 16 vCPUs (Intel Xeon)."]}}